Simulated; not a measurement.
{"formula": "CuInS2", "space_group": "I-42d", "property": "sound speeds, the Debye temperature, and rough estimates of the thermal conductivity", "method": {"name": "Christoffel's equation for sound, starting from the crystal as relaxed in rVV10", "program": "VASP 6.6.1", "run_in": "rVV10", "by_quantity": ["Debye temperature, longitudinal speed of sound, transverse speed of sound: rVV10, from the elastic constants"], "in_general": "The elastic constants, from strained cells in the ground state's own method, give the speeds and the Debye temperature. Cahill's model gives the conductivity of a glass, and Slack's formula a rough one for the crystal, with no scattering calculated and the anharmonicity guessed from Poisson's ratio. In our test on 51 measured crystals, with r²SCAN's elastic constants, Slack's was typically off by a factor of 2.6, either way. The ground state's own program gives the stresses. Our own scripts fit the elastic constants to them, and apply the published formulas."}, "structure": {"cell": {"a": 5.6, "c": 11.291}, "sites": [["Cu", "4a", 0, 0, 0], ["In", "4b", 0, 0, 0.5], ["S", "8d", 0.2196, 0.25, 0.125]], "relaxed_in": "rVV10", "starting_structure": "a measured one from the Crystallography Open Database"}, "values": {"longitudinal_sound_speed_of_a_polycrystal_in_km/s": 4.61, "shear_sound_speed_of_a_polycrystal_in_km/s": 2.29, "Debye_mean_of_the_sound_speeds_in_km/s": 2.54, "highest_sound_speed_in_any_direction_in_km/s": 4.94, "lowest_sound_speed_in_any_direction_in_km/s": 1.74, "acoustic_impedance_of_a_polycrystal_in_MRayl": 21.0, "Debye_temperature_from_the_elastic_constants_in_K": 269, "least_lattice_thermal_conductivity_at_300_K_by_Cahill's_model_in_W/(m_K)": 0.61, "lattice_thermal_conductivity_at_300_K_by_Slack's_formula_in_W/(m_K)": null}, "notes_on_the_results": {"notes": ["Sound, from the elastic constants by VASP's rVV10: in a polycrystal 4.61 km/s lengthwise and 2.29 in shear, from a bulk modulus of 65.0 GPa, a shear modulus of 23.8 GPa and a density of 4.55 g/cm³. Its acoustic impedance is 21.0 MRayl.", "The three waves' speeds in km/s are 4.27, 2.77 and 2.71 along a; 4.30, 2.77 and 2.77 along c. Over all directions they range from 1.74 to 4.94.", "Debye temperature: 269 K, from a mean speed of 2.54 km/s, which is over the single crystal's directions and weights the slowest waves most.", "Cahill's model gives 0.61 W/(m K) at 300 K for the conductivity that its lattice would have as a glass, which is roughly the least that it could have.", "In rVV10 it is a metal, whose electrons carry and scatter heat, so Slack's estimate is left out."]}, "run_times": {"this_calculation": ["The learned potential PET-OMat, finite-difference Hessian to precondition DFT's relaxation, 4 runs (8 atoms): 12 to 14 s each on 4 vCPUs (AMD EPYC), summing to 51 s.", "VASP, rVV10 relaxation in a fixed cell for the elastic constants, 4 runs (8 atoms, 12×12×12 k-mesh, 3 steps): 9.0 to 43 min each on 16 vCPUs, summing to 93 min.", "Together these used 25 vCPU-hours."]}}